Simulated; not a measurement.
{"formula": "CaTiSiO5", "space_group": "C2/c", "property": "point defect", "of": {"defect": "Pr on Ca's site"}, "method": {"name": "HSE06 supercell at one k-point, with the atoms held where r²SCAN left them after a search in PBEsol, and corrected for its size, with the 4f electrons of Pr held in the core, as many as Pr³⁺ has", "program": "VASP 6.6.1, with our DFT code for the band gap and the permittivities, and pydefect 0.10.1 for the correction", "known_error": "This sort of defect wasn't checked systematically, but donors' levels deeper than 0.1 eV were 0.3 eV from measured ones on average, and anion vacancies' 0.5 eV; any level at which the 4f shell of Pr gains or loses an electron is missing, and so is any charge that needs one."}, "notes": ["Charges from +1 to −1 were calculated, in a supercell of 80 atoms whose images lie 9.9 Å apart. There, at one mean-value k-point, away from Γ, VASP relaxed ten defect structures with PBEsol, and then, with r²SCAN, the best at each charge that the defect held. A relaxation stops, often at its first step in the second functional, once it is predicted to gain under 4 meV more in the first or 8 meV in the second, and that gain is counted. One that runs out of steps may have up to 50 meV left. The size correction (after Kumagai and Oba) uses a static permittivity of 13 to 191 by axis.", "Only the nearest neighbours are listed, so longer bonds may be left out.", "In such a compound of Ti, HSE06's gap may be too wide as well as too narrow, and the levels' depths err with it.", "The remaining notes are on the crystal's structure and ground state.", "A measured crystal that otherwise matches it is reported with a distortion to a lower symmetry, which the calculated one lacks.", "In a wide-gap oxide of Ti, V, Nb, Ta, Mo or W, the gap in r²SCAN is typically 0 to 15% below the measured edge of absorption, by our tests."], "caution": "Some of these results are doubtful; see the notes after them.", "structure": {"cell": {"a": 6.574, "b": 8.697, "c": 7.038, "beta": 113.81}, "sites": [["Ca", "4e", 0, 0.3296, 0.25], ["Ti", "4a", 0, 0, 0], ["Si", "4e", 0, 0.681, 0.25], ["O", "4e", 0, 0.0702, 0.25], ["O", "8f", 0.1013, 0.2125, 0.6169], ["O", "8f", 0.1853, 0.4352, 0.9102]], "relaxed_in": "r²SCAN", "starting_structure": "a calculated one from the Materials Project"}, "values": {"host_band_gap_eV": 4.69, "stable_charges": null, "transition_levels": [{"charges": "+1/0", "above_valence_band_eV": null, "below_conduction_band_eV": null}]}, "ground_state": {"method": "r²SCAN", "program": "our DFT code", "energy_above_hull_meV_per_atom": 0, "magnetic_order": "none"}, "notes_on_the_results": {"notes": ["VASP then ran HSE06 on two of the defect's structures and on the perfect cell, with the atoms held. Those are the states that were stable in r²SCAN or might become so, and the hybrid hasn't tested any other charge. The valence-band top is the perfect cell's highest level, moved by r²SCAN's step from its k-point to the true top, and the gap of 4.7 eV is HSE06's by our DFT code.", "The study in r²SCAN has these doubts. An electron traps itself beside it by 0.74 eV, and in the perfect crystal by 0.60 eV, so the defect hardly binds it, and the energy and levels at a charge of 0 aren't counted. The hybrid ran only on its structures, so a level beside a charge of 0 isn't settled here either.", "As the Fermi level rises through the gap, the defect's charge seems to go from +1 to 0. (+1/0) isn't settled, and came out 4.15 eV above the valence-band top and 0.53 eV below the conduction-band bottom. No negative state was found to be stable in the gap (but no starting structure put a second electron into the first one's distortion).", "Counting from the valence-band top, the study from r²SCAN's energies, in the same gap, has (+1/0) at 3.95 eV. That study's energy at a charge of 0 isn't plain r²SCAN's, whose self-interaction tends to spread a carrier. The trapped electron's energy is taken from its orbital, as calculated in the same structure without that carrier. Not all of that study's levels are settled.", "At a charge of +1, it has 7 O at 2.32 to 2.58 Å, where Ca had 7 O at 2.26 to 2.60 Å. At a charge of 0, with one unpaired electron and 92% of the atoms' spin on one Ti, it has 7 O at 2.32 to 2.60 Å, where Ca had 7 O at 2.26 to 2.60 Å.", "With self-interaction taken out, the study in r²SCAN traps an electron 0.74 eV from the conduction-band bottom, at a charge of 0. Methods can differ by half an eV or more on such a carrier, even on one structure.", "The 4f electrons of Pr are held in the core, so any band edge, level or trapping that they would bring is left out. At a charge of −1 the extra electrons spread widely from each of the search's usual starting structures that settled in PBEsol, whose conduction band lies too low. A DX centre isn't ruled out."]}, "run_times": {"this_property": ["Our DFT code, r²SCAN single point (16 atoms, 48 k-points): 8 s on 4 vCPUs (AMD EPYC).", "Our DFT code, HSE06 single point with band energies (16 atoms, 30 k-points, bands at 5 k-points): 61 s on 16 vCPUs (AMD EPYC).", "Our DFT code, r²SCAN single point with band energies (16 atoms, 120 k-points, bands at 4 k-points): 12 s on 4 vCPUs (AMD EPYC).", "Our DFT code, r²SCAN DFPT Γ-point phonons, permittivity and Born charges with their ground state (16 atoms, 48 k-points, further k-points of its own for the field's response): 27 s on 16 vCPUs (AMD EPYC).", "Our DFT code, r²SCAN DFPT Γ-point phonons with their ground state (16 atoms, 245 k-points): 56 s on 16 vCPUs (AMD EPYC).", "pydefect, finite-size charge corrections, 17 runs: 3 to 5 s each on 4 vCPUs (AMD EPYC), summing to 70 s.", "Its runs, timed or not, include those on the perfect crystal, and the semilocal search for the defect's structures."]}}